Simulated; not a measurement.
{"material": "P4₂/mnm MgF₂(100) on Fm-3m Ag(100)", "what": "A dielectric film's permittivity, and the inverse capacitance of its ideal interface, calculated in r²SCAN+rVV10", "check_against_measurements": "The interface capacitance from this method failed its check against measurements, so it is only an ideal, abrupt interface's and shouldn't be taken for a real device's. On six measured capacitors it did worse than guessing, being about 60 m²/F too low for two of amorphous Al₂O₃, for which sapphire stood in, and from 7 too low to 9 too high for the others. The permittivities were far better than guessing, but also missed the bars that were set beforehand: the static one through a few crystals with soft modes, and the electronic one narrowly.", "cell": {"method": "Both lattices are from r²SCAN+rVV10 in VASP, and the electrode is strained to fit the film. This is the pair's smallest fit, whose faces needn't be those that would grow. The learned potential PET-MAD, with D3's dispersion, relaxed 32 placings and chose the endings and how the two lie. r²SCAN+rVV10 in our DFT code then relaxed the stack to 0.01 eV/Å, within any symmetry that it nearly had, and with the electrode's last 3 Å held where that potential left it. The DFT runs have no spin. It wasn't searched for unstable modes, and nothing tests whether the two would react.", "film": {"bulk_lattice_lengths_A": [4.586, 4.586, 3.027], "atoms": 90, "thickness_between_outer_atoms_A": 22.6, "plane_at_the_interface_before_relaxing": "3 F"}, "electrode": {"bulk_lattice_lengths_A": [4.083, 4.083, 4.083], "atoms": 25, "thickness_between_outer_atoms_A": 8.1, "plane_at_the_interface_before_relaxing": "5 Ag", "strain_in_the_plane": "+4.8% and −4.7%"}, "shortest_distance_across": "2.55 Å, from the electrode's Ag to the film's F"}, "definitions": "The permittivity is along the film's normal. For a film of thickness t, 1/C per area is t/(ε ε₀) plus this one interface's inverse capacitance, and a capacitor's other interface adds its own. t counts from where the film would begin if all its atoms had the density of its middle, and each Å by which that plane is moved into the film adds 11.29/ε m²/F. A negative value only means that the film acts thinner than t. The added oxide thickness is the same quantity in Å of SiO₂. The electrode's imperfect screening is included. A small part of that, the Fermi level's rise within its bands, was worked out from its levels outside the program. Here t counts from 2.15 Å above the electrode's highest atom. Our DFT code's own output counts t from the input's dielectric_boundary, midway between the two sides, and lacks that small part, so it prints another value.", "with_relaxed_ions": {"method": "r²SCAN+rVV10, on 9×2 k-points with 0.15 eV of Gaussian smearing. A charged sheet over the film draws in 3×10¹² electrons per cm², and the values come from a straight line through the potential's change in the film. The ions relax in its field, at 0 K, with the film free along its normal and in shear but clamped in its plane. In a first attempt the gate moved an atom by 0.32 Å, so the stack was relaxed more tightly beforehand. That moved atoms up to 0.48 Å from the structure below, and for these values t counts from 2.19 Å above the highest atom under the film.", "program": "Our DFT code (PAW, 500 eV)", "known_error": "The permittivity was a median of 4% from measurements at room temperature, on 39 crystals, but four of the five measured above 30 came out 18 to 110% too high. The inverse capacitance failed its check, and in trials on about 40 stacks a thicker film, a tighter relaxation or an electrode's finer k-mesh moved it by up to 0.8 m²/F, but for one that then fell into another structure.", "warnings": ["Some of these results are doubtful; see the notes after them."], "errors_from_the_lines_bend_and_any_leak_alone": {"permittivity": 0.05, "inverse_capacitance_m2_per_F": 0.2}, "static_permittivity": 5.38, "inverse_interface_capacitance_m2_per_F": 0.4, "added_oxide_thickness_A": 0.1, "notes_on_the_results": {"warnings": ["The structure below isn't a minimum, as a tighter relaxation moved atoms by up to 0.48 Å. The frozen values are from before that and the relaxed ones from after, so they differ by more than the ions' response."]}}, "with_frozen_ions": {"method": "r²SCAN+rVV10, on 9×2 k-points with 0.15 eV of Gaussian smearing. A charged sheet over the film draws in 3×10¹² electrons per cm², and the values come from a straight line through the potential's change in the film. The ions are frozen.", "program": "Our DFT code (PAW, 500 eV)", "known_error": "The permittivity was 5% too high on average, against 36 measured crystals. This inverse capacitance wasn't compared with measurements. A k-mesh twice as fine moved it by up to 0.3 m²/F on ten electrodes. VASP repeated it within 0.5 on five of the six stacks that had a value in both codes.", "warnings": ["Some of these results are doubtful; see the notes after them."], "errors_from_the_lines_bend_and_any_leak_alone": {"permittivity": 0.0006, "inverse_capacitance_m2_per_F": 0.02}, "electronic_permittivity": 1.96, "inverse_interface_capacitance_m2_per_F": 4.4, "added_oxide_thickness_A": 1.5, "notes_on_the_results": {"warnings": ["The structure below isn't a minimum, as a tighter relaxation moved atoms by up to 0.48 Å. The frozen values are from before that and the relaxed ones from after, so they differ by more than the ions' response."]}}, "bulk_crystal": {"method": "The dielectric response of the film's bulk crystal in r²SCAN+rVV10, along the film's normal, at 0 K and in a fixed cell", "program": "our DFT code", "known_error": "Against measurements, the electronic value was 5% too high on average (41 crystals). The static one was a median of 5% off (43), but up to 60% too high where a mode is soft, and over three times too high in rutile.", "pressure_at_this_lattice_GPa": 1.2, "static_permittivity": 5.29, "electronic_permittivity": 1.96}, "structure": {"about": "As relaxed above. The first 90 atoms are the film's.", "cell_in_the_plane_A": [[3.027, 0.0], [0.0, 13.759]], "symbols": "F Mg F F Mg F F Mg F F Mg F F Mg F F Mg F F Mg F F Mg F F Mg F F Mg F F Mg F F Mg F F Mg F F Mg F F Mg F F Mg F F Mg F F Mg F F Mg F F Mg F F Mg F F Mg F F Mg F F Mg F F Mg F F Mg F F Mg F F Mg F F Mg F F Mg F Ag Ag Ag Ag Ag Ag Ag Ag Ag Ag Ag Ag Ag Ag Ag Ag Ag Ag Ag Ag Ag Ag Ag Ag Ag", "positions_A": "3.03 1.62 39.20; 1.51 2.25 38.24; 3.03 3.33 37.42; 1.51 0.98 36.77; 3.03 0.02 35.92; 1.51 3.66 35.04; 0.00 1.37 34.48; 1.51 2.30 33.61; 0.00 3.24 32.72; 1.51 0.94 32.18; 0.00 0.01 31.29; 1.51 3.68 30.40; 0.00 1.38 29.87; 1.51 2.31 28.98; 0.00 3.23 28.08; 1.51 0.94 27.56; 0.00 0.01 26.67; 1.51 3.67 25.78; 0.00 1.38 25.24; 1.51 2.31 24.35; 0.00 3.24 23.47; 1.51 0.95 22.92; 0.00 0.00 22.04; 1.51 3.64 21.19; 0.00 1.34 20.58; 1.51 2.31 19.73; 0.00 3.30 18.93; 1.51 1.06 18.20; 0.00 13.73 17.43; 1.51 3.76 16.59; 3.03 6.20 39.20; 1.51 6.83 38.24; 3.03 7.92 37.42; 1.51 5.57 36.77; 3.03 4.60 35.92; 1.51 8.24 35.04; 0.00 5.95 34.48; 1.51 6.89 33.60; 0.00 7.82 32.72; 1.51 5.53 32.18; 0.00 4.60 31.29; 1.51 8.26 30.40; 0.00 5.97 29.87; 1.51 6.89 28.98; 0.00 7.82 28.09; 1.51 5.52 27.56; 0.00 4.60 26.67; 1.51 8.26 25.78; 0.00 5.96 25.24; 1.51 6.90 24.35; 0.00 7.83 23.47; 1.51 5.54 22.92; 0.00 4.60 22.04; 1.51 8.23 21.18; 0.00 5.93 20.58; 1.51 6.90 19.73; 0.00 7.89 18.91; 1.51 5.65 18.20; 3.03 4.55 17.44; 1.51 8.35 16.55; 3.03 10.79 39.20; 1.51 11.42 38.24; 3.03 12.51 37.42; 1.51 10.15 36.77; 3.03 9.19 35.92; 1.51 12.83 35.04; 0.00 10.54 34.48; 1.51 11.48 33.60; 0.00 12.41 32.72; 1.51 10.11 32.18; 0.00 9.19 31.29; 1.51 12.85 30.40; 0.00 10.56 29.87; 1.51 11.48 28.98; 0.00 12.40 28.09; 1.51 10.11 27.56; 0.00 9.19 26.67; 1.51 12.84 25.78; 0.00 10.55 25.24; 1.51 11.48 24.36; 0.00 12.41 23.48; 1.51 10.13 22.92; 0.00 9.18 22.04; 1.51 12.81 21.18; 0.00 10.51 20.58; 1.51 11.48 19.72; 0.00 12.47 18.92; 1.51 10.23 18.19; 0.00 9.13 17.41; 1.51 12.93 16.58; 1.51 9.61 6.00; 0.00 8.24 8.00; 1.51 9.61 10.05; 3.03 8.23 12.09; 1.51 9.62 14.07; 1.51 6.86 6.00; 0.00 5.48 8.00; 1.51 6.86 10.05; 0.00 5.49 12.10; 1.51 6.85 14.12; 1.51 4.11 6.00; 0.00 2.73 8.00; 1.51 4.11 10.04; 0.00 2.73 12.08; 1.51 4.11 14.07; 1.51 1.36 6.00; 0.00 13.74 8.00; 1.51 1.36 10.04; 0.00 13.74 12.09; 1.51 1.36 14.08; 1.51 12.37 6.00; 0.00 10.99 8.00; 1.51 12.36 10.04; 3.03 10.99 12.09; 1.51 12.36 14.09"}, "run_times": ["structure search with the learned potential PET-MAD and D3 (115 atoms): 208 s on 16 vCPUs (AMD EPYC).", "r²SCAN+rVV10 relaxation of the stack in our DFT code (115 atoms): 364 s on 16 vCPUs (AMD EPYC).", "r²SCAN+rVV10 gating of the stack with frozen ions in our DFT code (115 atoms): 517 s on 16 vCPUs (AMD EPYC).", "r²SCAN+rVV10 gating of the stack with relaxed ions in our DFT code, 2 runs (115 atoms): 3,112 to 3,136 s each on 32 vCPUs (AMD EPYC).", "r²SCAN+rVV10 dielectric response of the bulk crystal in our DFT code (6 atoms): 23 s on 16 vCPUs (AMD EPYC)."]}